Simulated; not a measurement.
{"formula": "Fe9Rh3B4", "space_group": "Pm", "property": "Bader charges", "method": {"name": "r²SCAN, with Bader's analysis of the density", "program": "our DFT code", "known_error": "In our tests on over 100 crystals, our DFT code's and VASP's mean charges of an element differed by 0.01 e in the median, and by about 0.3 e at most, in perchlorates, where our DFT code's match a calculation with all the electrons."}, "notes": ["Sites are numbered by element in the order of the structure's list, and are given only where an element's atoms differ by 0.05 e or more.", "A Bader charge is not an oxidation state: in a salt it's usually smaller, and in an alloy it also counts how the atoms share the space.", "Our own script averages the atoms' charges, and gives any maximum of the density on a bond between two like atoms of a non-metal or metalloid to those atoms.", "Electrons between the atoms, as in an electride, count as an atom's unless the density has a maximum there.", "The remaining notes are on the crystal's structure and ground state.", "r²SCAN puts the magnetic metals Cr, Fe and Co too low in energy beside many of their compounds, so one that has been made can seem unstable, most of all where that element is among its competing phases.", "r²SCAN can give a metal moments that are too large, or that the real one lacks, and can choose the wrong order."], "structure": {"cell": {"a": 4.45, "b": 6.923, "c": 5.457, "beta": 89.56}, "sites": [["Fe", "1a", 0, 0, 0], ["Fe", "2c", 0.0333, 0.3038, 0.7001], ["Fe", "2c", 0.2443, 0.3052, 0.1954], ["Fe", "2c", 0.5365, 0.187, 0.8499], ["Fe", "2c", 0.7474, 0.1922, 0.341], ["Rh", "1a", 0.2604, 0, 0.4958], ["Rh", "1b", 0.5107, 0.5, 0.5468], ["Rh", "1b", 0.7627, 0.5, 0.0484], ["B", "1a", 0.4601, 0, 0.1436], ["B", "1a", 0.8048, 0, 0.637], ["B", "1b", 0.3135, 0.5, 0.901], ["B", "1b", 0.966, 0.5, 0.4041]], "relaxed_in": "r²SCAN", "starting_structure": "a calculated one from the Materials Project"}, "values": {"mean_charges_e": {"Fe": 0.42, "Rh": -0.43, "B": -0.61}, "charges_of_unlike_sites_e": {"Fe1": 0.42, "Fe2": 0.45, "Fe3": 0.42, "Fe4": 0.38, "Fe5": 0.41, "B1": -0.7, "B2": -0.68, "B3": -0.52, "B4": -0.54}, "mean_basin_volumes_Å3": {"Fe": 10.1, "Rh": 14.9, "B": 8.2}}, "ground_state": {"method": "r²SCAN", "program": "our DFT code", "energy_above_hull_meV_per_atom": 62, "magnetic_order": "ferromagnetic"}, "run_times": {"this_property": ["Our DFT code, r²SCAN single point with Bader charges (16 atoms, 540 k-points, spin-polarised): 2.4 min on 16 vCPUs (AMD EPYC)."]}}